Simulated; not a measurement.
{"formula": "La4N2Te2S", "space_group": "C2/m", "property": "Seebeck coefficient against doping and temperature", "of": {"carriers": "holes"}, "method": {"name": "Boltzmann equation at a constant relaxation time, on HSE06's bands with spin–orbit coupling, as our own script fitted them to its levels and r²SCAN's", "program": "Our DFT code and BoltzTraP2 26.3.1", "known_error": "In our tests on 16 doped crystals with gaps under 1 eV in r²SCAN, it missed 66 measured coefficients by 20 μV/K in the median, and nine in ten by under 70."}, "notes": ["BoltzTraP2 interpolated the bands from 339 k-points that symmetry leaves distinct, and misses further points near the edges by about 1 meV.", "Each mass is that of one parabolic band with as many holes and the same conductivity or Seebeck coefficient. Those are of the holes alone, and count the undoped crystal's own among them.", "The values without an axis are for grains of all orientations side by side. In so low a symmetry the axes are the conductivity's principal ones, which are found anew at each doping and temperature.", "While one sign of carrier conducts, the coefficient depends on how the relaxation time changes with energy, and not on its length. The second set of values has scattering in proportion to the density of states, which in doped crystals missed measurements by more, nearly always falling short, and sometimes had the wrong sign.", "Doping only moves the Fermi level in the static crystal's bands, which is crude at 10²¹ per cm³. Phonon drag and polarons are left out, and whether the crystal can be so doped or so heated isn't calculated.", "The remaining notes are on the crystal's structure and ground state.", "Without spin–orbit coupling, a narrow gap in r²SCAN+rVV10 of a compound of Sb, Te, Hg or Tl can be too wide as well as too narrow."], "caution": "Some of these results are doubtful; see the notes after them.", "structure": {"cell": {"a": 15.764, "b": 4.182, "c": 7.666, "beta": 109.65}, "sites": [["La", "4i", 0.21, 0, 0.1558], ["La", "4i", 0.4636, 0, 0.2346], ["N", "4i", 0.3281, 0, 0.0208], ["Te", "4i", 0.1319, 0, 0.5364], ["S", "2a", 0, 0, 0]], "relaxed_in": "r²SCAN+rVV10", "starting_structure": "a calculated one from the Alexandria database"}, "values": {"net_doping_per_cm3": [1e+18, 1e+19, 1e+20, 1e+21], "seebeck_coefficient_microvolt_per_K": {"300 K": [455, 264, 111, 42], "600 K": [574, 378, 200, 76], "900 K": [614, 448, 259, 105]}, "seebeck_coefficient_with_scattering_by_density_of_states_microvolt_per_K": {"300 K": [380, 192, 55, 11], "600 K": [485, 289, 113, 19], "900 K": [530, 353, 166, 35]}, "seebeck_coefficient_by_axis_microvolt_per_K": {"best conducting": {"300 K": [459, 267, 110, 31], "600 K": [566, 369, 187, 56], "900 K": [624, 429, 239, 79]}, "second": {"300 K": [449, 257, 103, 71], "600 K": [556, 360, 179, 121], "900 K": [604, 423, 347, 155]}, "third": {"300 K": [443, 256, 142, 25], "600 K": [651, 457, 290, 53], "900 K": [590, 538, 233, 82]}}, "conductivity_over_relaxation_time_1e18_per_ohm_m_s": {"300 K": [0.049, 0.48, 4.3, 28], "600 K": [0.041, 0.4, 3.8, 26], "900 K": [0.035, 0.33, 3.2, 24]}, "conductivity_over_relaxation_time_by_axis_1e18_per_ohm_m_s": {"best conducting": {"300 K": [0.1, 0.99, 9.0, 46], "600 K": [0.083, 0.82, 7.5, 42], "900 K": [0.065, 0.64, 5.9, 37]}, "second": {"300 K": [0.033, 0.32, 2.7, 26], "600 K": [0.025, 0.25, 2.2, 25], "900 K": [0.02, 0.19, 1.9, 24]}, "third": {"300 K": [0.014, 0.13, 1.1, 12], "600 K": [0.015, 0.15, 1.6, 11], "900 K": [0.019, 0.18, 1.7, 10]}}, "undoped_seebeck_coefficient_microvolt_per_K": {"600 K": 54, "900 K": 13}, "undoped_seebeck_coefficient_with_scattering_by_density_of_states_microvolt_per_K": {"600 K": 370, "900 K": 122}, "undoped_seebeck_coefficient_by_axis_microvolt_per_K": {"best conducting": {"600 K": -804, "900 K": -496}, "second": {"600 K": 1013, "900 K": 725}, "third": {"600 K": 54, "900 K": 48}}, "undoped_conductivity_over_relaxation_time_1e18_per_ohm_m_s": {"600 K": 0.00015, "900 K": 0.0094}, "undoped_conductivity_over_relaxation_time_by_axis_1e18_per_ohm_m_s": {"best conducting": {"600 K": 0.00019, "900 K": 0.014}, "second": {"600 K": 0.00017, "900 K": 0.0095}, "third": {"600 K": 9.6e-05, "900 K": 0.0052}}, "undoped_carriers_of_each_sign_per_cm3": {"600 K": 2000000000000000.0, "900 K": 1.4e+17}, "fermi_level_below_the_valence_band_top_eV": {"300 K": [-0.07, 0.0, 0.09, 0.29], "600 K": [-0.21, -0.08, 0.05, 0.27], "900 K": [-0.37, -0.2, -0.01, 0.25]}, "conductivity_mass_in_electron_masses": {"300 K": [0.58, 0.59, 0.66, 1.0], "600 K": [0.69, 0.7, 0.75, 1.1], "900 K": [0.84, 0.84, 0.88, 1.2]}, "seebeck_mass_in_electron_masses": {"300 K": [0.74, 0.76, 0.88, 1.4], "600 K": [0.93, 0.94, 1.0, 1.3], "900 K": [1.1, 1.1, 1.1, 1.3]}, "highest_power_factor_over_relaxation_time_1e10_W_per_m_K2_s": {"300 K": 6.3, "600 K": 18, "900 K": 29}, "doping_at_that_power_factor_per_cm3": {"300 K": 5e+20, "600 K": 4e+20, "900 K": 5e+20}, "seebeck_coefficient_at_that_power_factor_microvolt_per_K": {"300 K": 60, "600 K": 116, "900 K": 149}, "with_a_coefficient_of_at_least_100_microvolt_per_K": {"highest_power_factor_over_relaxation_time_1e10_W_per_m_K2_s": {"300 K": 5.3}, "doping_at_that_power_factor_per_cm3": {"300 K": 1e+20}, "seebeck_coefficient_at_that_power_factor_microvolt_per_K": {"300 K": 101}}, "gap_of_these_bands_eV": 1.1}, "ground_state": {"method": "r²SCAN+rVV10", "program": "our DFT code", "energy_above_hull_meV_per_atom": 0, "magnetic_order": "none"}, "repeats": [{"of": "Boltzmann transport at a constant relaxation time", "report": ["VASP repeated HSE06, without spin–orbit coupling and on a coarser k-mesh, at 44 of the fit's k-points, chiefly those near the carriers' band edges. Its levels near the edges there differ from our DFT code's by up to 5 meV, and the fit was made again with those differences added. What the finer mesh and the coupling do to the bands is still our DFT code's, and is unchecked. The interpolation, the sums and what is assumed of the scattering are the same for both codes.", "The bands then have a gap of 1.10 eV.", "At the same dopings, the Seebeck coefficients in μV/K are 456, 265, 112 and 43 at 300 K; 575, 379, 201 and 77 at 600 K; 616, 449, 261 and 105 at 900 K.", "Undoped, the coefficient is 55 at 600 K; 13 at 900 K.", "The doped conductivities over the relaxation time, in 10¹⁸/(Ω m s), are 0.049, 0.48, 4.3 and 28 at 300 K; 0.041, 0.4, 3.7 and 26 at 600 K; 0.035, 0.33, 3.2 and 24 at 900 K."], "run_times": {"this_calculation": ["Our DFT code, HSE06 single point with band energies, 8 runs (9 atoms, 12 k-points): from 10 s to 16 s (both of those: bands at 6 k-points) on 16 vCPUs (AMD EPYC), summing to 1.7 min.", "BoltzTraP2, band interpolation and Boltzmann transport (9 atoms, 5 bands, 339 irreducible k-points): 5 s on 4 vCPUs (AMD EPYC).", "BoltzTraP2, band interpolation and search for valleys (9 atoms, 5 bands, 339 irreducible k-points): 4 s on 4 vCPUs (AMD EPYC)."]}}], "notes_on_the_results": {"notes": ["The bands are r²SCAN's, corrected by a fit to HSE06's own levels at 50 k-points. Near the edges the fit misses a point that is left out of it by about 3 meV, on average.", "The bands have a gap of 1.10 eV, against a gap of 0.77 eV in r²SCAN with spin–orbit coupling. HSE06 places f bands only roughly, so these results would be unreliable if the narrow f bands of La lay near a band edge, which this calculation doesn't tell.", "Within 0.3 eV of their top, the valence bands have maxima at Γ (one valley) and at a point near k = (0.42, 0, 0.33) (2 valleys, 0.19 eV lower). Here k is in the reciprocal axes of the conventional cell. Valleys with a barrier of under 15 meV between them count as one.", "The undoped crystal's own electrons and holes change the coefficient by 10 μV/K or more up to 10¹⁸ per cm³ at 900 K, and the second set's often at heavier doping and lower temperature too. Those values hang on the gap, and on giving electrons and holes the same relaxation time.", "The undoped values hang on the gap, and the coefficient above all on the assumption that electrons and holes have the same relaxation time. At 600 K they hold only for a perfect crystal, since a real one's defects can outnumber so few carriers. At 600 K the coefficient can be tens of μV/K off, since the sums count no state over 18 kT from the Fermi level. At 300 K the gap is too wide for the sums to give them.", "The highest power factor is sought among the dopings of 10¹⁷ to 10²¹ per cm³ that give the coefficient the carriers' own sign, and leave the Fermi level within 0.5 eV of the gap. At 300 K its coefficient is under 100 μV/K in size, so the carriers' own conduction of heat would leave a poor thermoelectric."]}, "run_times": {"this_property": ["Our DFT code, r²SCAN single point, 2 runs (9 atoms): 10 s (48 k-points) and 23 s (160 k-points) on 4 vCPUs (AMD EPYC).", "Our DFT code, r²SCAN single point with band energies (9 atoms, 96 k-points, bands at 178 k-points): 17 s on 16 vCPUs (AMD EPYC).", "Our DFT code, r²SCAN single point with band energies, 2 runs (9 atoms, 96 k-points): 16 s (bands at 13 k-points) and 17 s (bands at 15 k-points) on 4 vCPUs (AMD EPYC).", "Our DFT code, r²SCAN+SOC single point with band energies, 6 runs (9 atoms, 80 k-points): from 14 s (bands at 7 k-points) to 54 s (bands at 153 k-points) on 16 vCPUs (AMD EPYC), summing to 2.8 min.", "Our DFT code, HSE06+SOC single point with band energies, 2 runs (9 atoms, 16 k-points, light settings): 89 s (bands at 24 k-points) and 89 s (bands at 19 k-points) on 16 vCPUs (AMD EPYC).", "BoltzTraP2, band interpolation and Boltzmann transport (9 atoms, 5 bands, 339 irreducible k-points): 4 s on 4 vCPUs (AMD EPYC).", "BoltzTraP2, band interpolation and search for valleys (9 atoms, 5 bands, 339 irreducible k-points): 3 s on 4 vCPUs (AMD EPYC)."]}}